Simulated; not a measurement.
{"formula": "Rb2KCdF5", "space_group": "Immm", "property": "band gap", "method": {"name": "HSE06, without phonons or spin–orbit coupling, but for the values that name the coupling", "program": "dft"}, "notes": ["Coordinates of k are in the reciprocal axes of the conventional cell."], "values": {"band_gap_eV": 6.01, "gap_type": "indirect", "valence_top_at": "zone-boundary point k = (0.5, 0.5, 0)", "conduction_bottom_at": "Γ", "least_direct_gap_eV": 6.27, "least_direct_gap_at": "Γ", "band_gap_with_spin_orbit_eV": 6.0}, "structure": {"cell": {"a": 4.321, "b": 6.271, "c": 13.225}, "sites": [["Rb", "4i", 0, 0, 0.2885], ["K", "2b", 0, 0.5, 0.5], ["Cd", "2d", 0.5, 0, 0.5], ["F", "2c", 0.5, 0.5, 0], ["F", "8l", 0, 0.253, 0.1217]], "relaxed_in": "r²SCAN", "starting_structure": "a calculated one from the Alexandria database"}, "ground_state": {"method": "r²SCAN", "program": "dft", "energy_above_hull_meV_per_atom": 55, "band_gap_eV": 4.77, "magnetic_order": "none"}, "notes_on_the_results": {"notes": ["The gap with spin–orbit coupling is HSE06's, less the 0.01 eV that the coupling takes from the gap in r²SCAN on this structure."], "on_the_method": {"known_error": "In our tests on 19 halides to which it gave over 6 eV, HSE06 was 2 eV narrower than the measured gap on average."}}, "run_times": {"this_property": ["HSE06 single point with band energies (9 atoms, 36 k-points, bands at 4 k-points): 13 s on 16 vCPUs (Intel Xeon).", "r²SCAN+SOC single point with band energies (9 atoms, 48 k-points, with a search for the band edges over many further k-points): 12 s on 16 vCPUs (Intel Xeon).", "Together these used 6.7 vCPU-minutes.", "Of these, the runs added for a study of the band edges with spin–orbit coupling (methods run: r²SCAN+SOC) used 3.2 vCPU-minutes.", "A calculation may also rest on runs that weren't added for it."]}}